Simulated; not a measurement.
{"formula": "NdFe4Sb12", "space_group": "Im-3", "property": "electric field gradients and quadrupole couplings", "method": {"name": "r²SCAN", "program": "our DFT code", "known_error": "In our tests on 74 crystals, none a known magnet or with a U, 83 quadrupole couplings lay typically 10% from the measured ones, but small ones can be far off, and in four salts with nearly degenerate d orbitals Fe's Mössbauer splittings were mostly 1.6 to 3 times too large."}, "notes": ["The gradients are for atoms at rest. Vzz is the tensor's principal value of largest size. A coupling is the size of eQVzz/h, for the isotope's tabulated quadrupole moment Q (Stone, IAEA, INDC(NDS)-0833, 2021).", "Spin–orbit coupling is left out, which can move the gradients at and beside Sb. In our tests it moved some heavy elements' by next to nothing, and Bi's in Bi₂Se₃ by over half.", "The gradients are those of the magnetic state, whose order, uneven filling of the orbitals or slight distortion can give a site a gradient or an asymmetry that the structure's symmetry forbids. Where it makes a site's atoms differ, the largest is given. An NQR line leaves out the hyperfine field of that order, which would split it.", "In our tests on five metals of lanthanides with 4f in the core, each relaxed in both codes, our DFT code's and VASP's gradients at atoms other than the lanthanide and Pt differed by up to a quarter, and small ones and their asymmetries by more.", "Any hyperfine field from the 4f moments of Nd is left out.", "The remaining notes are on the crystal's structure and ground state.", "Nd is calculated as trivalent, with its 4f electrons held in the core, so their moment and levels are left out. Its PAW file is pslibrary's, regenerated with an added f projector that was set by agreement with VASP.", "r²SCAN puts the magnetic metals Cr, Fe and Co too low in energy beside many of their compounds, so one that has been made can seem unstable, most of all where that element is among its competing phases.", "r²SCAN can give a metal moments that are too large, or that the real one lacks, and can choose the wrong order."], "caution": "Some of these results are doubtful; see the notes after them.", "values": {"sites": {"Nd": {"Vzz_1e21_V_per_m2": 0.0}, "Fe": {"Vzz_1e21_V_per_m2": 4.81, "asymmetry": 0.0}, "Sb": {"Vzz_1e21_V_per_m2": -17.6, "asymmetry": 0.45, "Vzz_axis": "along ⟨100⟩", "isotope": "121Sb", "quadrupole_coupling_size_MHz": 231, "highest_NQR_line_MHz": 66.8}}}, "structure": {"cell": {"a": 9.175}, "sites": [["Nd", "2a", 0, 0, 0], ["Fe", "8c", 0.25, 0.25, 0.25], ["Sb", "24g", 0, 0.1606, 0.3354]], "relaxed_in": "r²SCAN", "starting_structure": "a calculated one from the Materials Project"}, "ground_state": {"method": "r²SCAN", "program": "our DFT code", "energy_above_hull_meV_per_atom": 63, "magnetic_order_without_4f_moments": "antiferromagnetic"}, "notes_on_the_results": {"notes": ["By Löwdin's projections, Sb's p orbital along the axis of Vzz holds 1.21 electrons, and the two across it 1.07 each on average. These counts move charge from anions to cations, so they compare only between sites with like neighbours, and to about 0.03 electron. In our tests an imbalance of under 0.2 electron followed the gradient poorly.", "At Fe, a coarser mesh of k-points may change the gradient by up to a quarter, or by 0.04 × 10²¹ V/m² where it is small."]}, "run_times": {"this_property": ["Our DFT code, r²SCAN single point with electric field gradients, 2 runs (34 atoms, spin-polarised): 54 s (128 k-points) and 67 s (5×5×5 k-mesh) on 16 vCPUs (AMD EPYC).", "Our DFT code, r²SCAN single point (34 atoms, 128 k-points, spin-polarised): 96 s on 16 vCPUs (AMD EPYC).", "Together these used 58 vCPU-minutes."]}}